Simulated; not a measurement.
{"formula": "Gd3Co2Ge4", "space_group": "C2/m", "property": "electric field gradients and quadrupole couplings", "method": {"name": "r²SCAN", "program": "dft", "known_error": "In our tests on 74 crystals, none a known magnet or with a U, 83 quadrupole couplings lay typically 10% from the measured ones, but small ones can be far off, and in four salts with nearly degenerate d orbitals Fe's Mössbauer splittings were mostly 1.6 to 3 times too large."}, "notes": ["The gradients are for atoms at rest. Vzz is the tensor's principal value of largest size. A coupling is the size of eQVzz/h, for the isotope's tabulated quadrupole moment Q (Stone, IAEA, INDC(NDS)-0833, 2021). A site's number counts its element's sites in the structure's order.", "Spin–orbit coupling is left out, which can move the gradients at and beside Gd. In our tests it moved some heavy elements' by next to nothing, and Bi's in Bi₂Se₃ by over half.", "The gradient at Gd1 and Gd2 is less sure than the known error says: in our tests on three metals, Gd's was 0.4 to 1.6 times the measured one.", "The gradients are those of the magnetic state, whose order, uneven filling of the orbitals or slight distortion can give a site a gradient or an asymmetry that the structure's symmetry forbids. Where it makes a site's atoms differ, the largest is given. An NQR line leaves out the hyperfine field of that order, which would split it.", "The remaining notes are on the crystal's structure and ground state.", "r²SCAN puts the magnetic metals Cr, Fe and Co too low in energy beside many of their compounds, so one that has been made can seem unstable, most of all where that element is among its competing phases.", "A non-collinear magnetic order, of which none was calculated, may be lower.", "r²SCAN can give a metal moments that are too large, or that the real one lacks, and can choose the wrong order."], "caution": "Some of these results are doubtful; see the notes after them.", "structure": {"cell": {"a": 10.719, "b": 4.186, "c": 8.094, "beta": 107.59}, "sites": [["Gd", "2a", 0, 0, 0], ["Gd", "4i", 0.3759, 0, 0.3085], ["Co", "4i", 0.3104, 0, 0.6337], ["Ge", "4i", 0.1002, 0, 0.4007], ["Ge", "4i", 0.289, 0, 0.9201]], "relaxed_in": "r²SCAN", "starting_structure": "a calculated one from the Materials Project"}, "values": {"sites": {"Gd1": {"Vzz_1e21_V_per_m2": 1.62, "asymmetry": 0.23, "isotope": "155Gd", "quadrupole_coupling_size_MHz": 49.9, "highest_NQR_line_MHz": 25.2}, "Gd2": {"Vzz_1e21_V_per_m2": -4.18, "asymmetry": 0.8, "isotope": "155Gd", "quadrupole_coupling_size_MHz": 128, "highest_NQR_line_MHz": 70.6}, "Co": {"Vzz_1e21_V_per_m2": 4.92, "asymmetry": 0.99, "isotope": "59Co", "quadrupole_coupling_size_MHz": 50.0, "highest_NQR_line_MHz": 9.59}, "Ge1": {"Vzz_1e21_V_per_m2": 9.92, "asymmetry": 0.91, "isotope": "73Ge", "quadrupole_coupling_size_MHz": 47.0, "highest_NQR_line_MHz": 7.29}, "Ge2": {"Vzz_1e21_V_per_m2": -12.9, "asymmetry": 0.23, "isotope": "73Ge", "quadrupole_coupling_size_MHz": 61.0, "highest_NQR_line_MHz": 10.1}}}, "ground_state": {"method": "r²SCAN", "program": "dft", "energy_above_hull_meV_per_atom": 21, "magnetic_order": "antiferromagnetic"}, "notes_on_the_results": {"notes": ["By Löwdin's projections, Co's d orbitals hold 7.87 electrons, and dxy + dx²−y² − (dxz + dyz)/2 − dz² is +0.12, with z along the axis of Vzz. These counts move charge from anions to cations, so they compare only between sites with like neighbours, and to about 0.03 electron. A positive imbalance makes Vzz more positive, but uneven p orbitals, which aren't counted, often outweigh it.", "At Gd1, Gd2, Ge1 and Ge2, a coarser mesh of k-points may change the gradient by up to a quarter, or by 0.04 × 10²¹ V/m² where it is small.", "Where the asymmetry is near 1, Vzz's sign and axis say little.", "The remaining notes are on the crystal's structure and ground state.", "In its magnetic order, a distortion shifts atoms by up to 0.01 Å, which is averaged out in the structure that is given."]}, "run_times": {"this_property": ["r²SCAN single point with electric field gradients, 2 runs (18 atoms, spin-polarised): 1.8 min (270 k-points) and 14 min (594 k-points) on 16 vCPUs (AMD EPYC).", "r²SCAN single point (18 atoms, 288 k-points, spin-polarised): 4.1 min on 16 vCPUs (AMD EPYC).", "Together these used 5.4 vCPU-hours."]}}